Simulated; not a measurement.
{"formula": "Ca4RuO6", "space_group": "R-3c", "property": "shifts of the vibrations at Γ with pressure", "method": {"name": "harmonic modes at Γ, from force constants by displacements in r²SCAN, in cells with 2% less and more volume, with the shape and atoms relaxed, in the same magnetic order", "program": "The DFT code, with our own scripts for the modes and their slopes", "known_error": "We haven't tested a magnet's slopes against measurement, but in 14 insulators without moments, half of 62 measured slopes, all under 10 cm⁻¹ per GPa, were met within 0.4."}, "notes": ["A Grüneisen parameter is −d ln ν/d ln V, and a slope is that times the frequency over the bulk modulus, both at zero pressure and 0 K.", "In our tests, two codes' Grüneisen parameters differed by up to 0.15 for lines above 170 cm⁻¹, and mostly by up to 0.4 for those from 90 to 150, and none under 90 was compared. For a line near 90 cm⁻¹ that pressure softens fast, they were −5.9 and −4.4.", "Polar modes are taken at their transverse frequencies.", "The remaining notes are on the crystal's structure and ground state.", "r²SCAN can choose the wrong magnetic order, or give one to a crystal that really has none."], "caution": "The crystal's structure or ground state is in some doubt; see the notes after the results.", "values": {"highest_mode_slope_cm-1_per_GPa": 4.9, "highest_mode_gruneisen_parameter": 0.89, "least_gruneisen_parameter_of_modes_from_50_cm-1": 0.75, "modes": [{"frequency_cm-1": 122, "symmetry": "Eg", "allowed_in": "Raman", "gruneisen_parameter": 1.7, "slope_cm-1_per_GPa": 1.8, "kinetic_energy_and_motion": "Ca 71%, O 29%"}, {"frequency_cm-1": 145, "symmetry": "Eu", "allowed_in": "infrared", "gruneisen_parameter": 1.7, "slope_cm-1_per_GPa": 2.1, "kinetic_energy_and_motion": "Ca 48%, Ru 36%, O 17%"}, {"frequency_cm-1": 154, "symmetry": "A2u", "allowed_in": "infrared", "gruneisen_parameter": 1.3, "slope_cm-1_per_GPa": 1.7, "kinetic_energy_and_motion": "Ca 60%, O 30%"}, {"frequency_cm-1": 163, "symmetry": "A1g", "allowed_in": "Raman", "gruneisen_parameter": 2.5, "slope_cm-1_per_GPa": 3.5, "kinetic_energy_and_motion": "Ca 95%"}, {"frequency_cm-1": 167, "symmetry": "Eu", "allowed_in": "infrared", "gruneisen_parameter": 1.8, "slope_cm-1_per_GPa": 2.6, "kinetic_energy_and_motion": "Ca 50%, O 26%, Ru 24%"}, {"frequency_cm-1": 167, "symmetry": "A2g", "allowed_in": "neither Raman nor infrared", "gruneisen_parameter": 2.4, "slope_cm-1_per_GPa": 3.4, "kinetic_energy_and_motion": "Ca 56%, O 44%"}, {"frequency_cm-1": 178, "symmetry": "Eg", "allowed_in": "Raman", "gruneisen_parameter": 1.78, "slope_cm-1_per_GPa": 2.7, "kinetic_energy_and_motion": "Ca 95%"}, {"frequency_cm-1": 184, "symmetry": "A1u", "allowed_in": "neither Raman nor infrared", "gruneisen_parameter": 1.25, "slope_cm-1_per_GPa": 1.9, "kinetic_energy_and_motion": "Ca 42%, Ru 35%, O 22%"}, {"frequency_cm-1": 189, "symmetry": "A2u", "allowed_in": "infrared", "gruneisen_parameter": 3.06, "slope_cm-1_per_GPa": 4.9, "kinetic_energy_and_motion": "Ca 78%"}, {"frequency_cm-1": 193, "symmetry": "A2g", "allowed_in": "neither Raman nor infrared", "gruneisen_parameter": 2.39, "slope_cm-1_per_GPa": 3.9, "kinetic_energy_and_motion": "O 56%, Ca 44%; turns RuO₆ groups"}, {"frequency_cm-1": 197, "symmetry": "Eu", "allowed_in": "infrared", "gruneisen_parameter": 1.6, "slope_cm-1_per_GPa": 2.7, "kinetic_energy_and_motion": "Ca 63%, Ru 25%"}, {"frequency_cm-1": 212, "symmetry": "Eg", "allowed_in": "Raman", "gruneisen_parameter": 2.56, "slope_cm-1_per_GPa": 4.6, "kinetic_energy_and_motion": "Ca 84%, O 16%"}, {"frequency_cm-1": 230, "symmetry": "A1g", "allowed_in": "Raman", "gruneisen_parameter": 1.94, "slope_cm-1_per_GPa": 3.8, "kinetic_energy_and_motion": "O 95%; turns RuO₆ groups"}, {"frequency_cm-1": 232, "symmetry": "Eu", "allowed_in": "infrared", "gruneisen_parameter": 2.53, "slope_cm-1_per_GPa": 5.0, "kinetic_energy_and_motion": "Ca 72%, O 25%"}, {"frequency_cm-1": 232, "symmetry": "A1u", "allowed_in": "neither Raman nor infrared", "gruneisen_parameter": 2.21, "slope_cm-1_per_GPa": 4.4, "kinetic_energy_and_motion": "Ca 44%, Ru 37%, O 20%"}, {"frequency_cm-1": 241, "symmetry": "A2g", "allowed_in": "neither Raman nor infrared", "gruneisen_parameter": 1.43, "slope_cm-1_per_GPa": 2.9, "kinetic_energy_and_motion": "Ca 94%"}, {"frequency_cm-1": 245, "symmetry": "A2u", "allowed_in": "infrared", "gruneisen_parameter": 1.6, "slope_cm-1_per_GPa": 3.3, "kinetic_energy_and_motion": "O 65%, Ca 33%; bends RuO₆ groups"}, {"frequency_cm-1": 250, "symmetry": "Eg", "allowed_in": "Raman", "gruneisen_parameter": 1.83, "slope_cm-1_per_GPa": 3.9, "kinetic_energy_and_motion": "Ca 73%, O 27%"}, {"frequency_cm-1": 266, "symmetry": "Eu", "allowed_in": "infrared", "gruneisen_parameter": 1.12, "slope_cm-1_per_GPa": 2.5, "kinetic_energy_and_motion": "Ca 88%"}, {"frequency_cm-1": 268, "symmetry": "Eg", "allowed_in": "Raman", "gruneisen_parameter": 1.61, "slope_cm-1_per_GPa": 3.7, "kinetic_energy_and_motion": "O 73%, Ca 27%; turns RuO₆ groups"}, {"frequency_cm-1": 309, "symmetry": "A1u", "allowed_in": "neither Raman nor infrared", "gruneisen_parameter": 0.76, "slope_cm-1_per_GPa": 2.0, "kinetic_energy_and_motion": "O 84%; bends RuO₆ groups"}, {"frequency_cm-1": 319, "symmetry": "A2g", "allowed_in": "neither Raman nor infrared", "gruneisen_parameter": 1.18, "slope_cm-1_per_GPa": 3.2, "kinetic_energy_and_motion": "Ca 66%, O 34%"}, {"frequency_cm-1": 319, "symmetry": "Eg", "allowed_in": "Raman", "gruneisen_parameter": 1.49, "slope_cm-1_per_GPa": 4.0, "kinetic_energy_and_motion": "O 61%, Ca 39%; turns RuO₆ groups"}, {"frequency_cm-1": 320, "symmetry": "Eu", "allowed_in": "infrared", "gruneisen_parameter": 0.75, "slope_cm-1_per_GPa": 2.0, "kinetic_energy_and_motion": "O 58%, Ru 30%; bends RuO₆ groups"}, {"frequency_cm-1": 333, "symmetry": "A2u", "allowed_in": "infrared", "gruneisen_parameter": 1.09, "slope_cm-1_per_GPa": 3.1, "kinetic_energy_and_motion": "Ca 64%, O 23%"}, {"frequency_cm-1": 334, "symmetry": "Eu", "allowed_in": "infrared", "gruneisen_parameter": 1.0, "slope_cm-1_per_GPa": 2.9, "kinetic_energy_and_motion": "O 78%; bends RuO₆ groups"}, {"frequency_cm-1": 360, "symmetry": "Eg", "allowed_in": "Raman", "gruneisen_parameter": 1.08, "slope_cm-1_per_GPa": 3.3, "kinetic_energy_and_motion": "O 98%; bends RuO₆ groups"}, {"frequency_cm-1": 387, "symmetry": "Eu", "allowed_in": "infrared", "gruneisen_parameter": 1.17, "slope_cm-1_per_GPa": 3.9, "kinetic_energy_and_motion": "O 99%; bends RuO₆ groups"}, {"frequency_cm-1": 401, "symmetry": "A2u", "allowed_in": "infrared", "gruneisen_parameter": 1.24, "slope_cm-1_per_GPa": 4.2, "kinetic_energy_and_motion": "O 73%, Ru 20%; bends RuO₆ groups"}, {"frequency_cm-1": 401, "symmetry": "Eg", "allowed_in": "Raman", "gruneisen_parameter": 0.99, "slope_cm-1_per_GPa": 3.4, "kinetic_energy_and_motion": "O 98%; bends RuO₆ groups"}, {"frequency_cm-1": 425, "symmetry": "A2g", "allowed_in": "neither Raman nor infrared", "gruneisen_parameter": 1.32, "slope_cm-1_per_GPa": 4.8, "kinetic_energy_and_motion": "O 61%, Ca 39%; bends RuO₆ groups"}, {"frequency_cm-1": 435, "symmetry": "Eu", "allowed_in": "infrared", "gruneisen_parameter": 1.05, "slope_cm-1_per_GPa": 3.9, "kinetic_energy_and_motion": "O 91%; bends RuO₆ groups"}, {"frequency_cm-1": 456, "symmetry": "A1g", "allowed_in": "Raman", "gruneisen_parameter": 1.07, "slope_cm-1_per_GPa": 4.2, "kinetic_energy_and_motion": "O 100%; bends RuO₆ groups"}, {"frequency_cm-1": 473, "symmetry": "A1u", "allowed_in": "neither Raman nor infrared", "gruneisen_parameter": 0.86, "slope_cm-1_per_GPa": 3.5, "kinetic_energy_and_motion": "O 81%, Ru 17%; bends RuO₆ groups"}, {"frequency_cm-1": 478, "symmetry": "A2u", "allowed_in": "infrared", "gruneisen_parameter": 1.44, "slope_cm-1_per_GPa": 5.9, "kinetic_energy_and_motion": "O 73%, Ru 15%; stretches Ru–O antisymmetrically"}, {"frequency_cm-1": 482, "symmetry": "Eu", "allowed_in": "infrared", "gruneisen_parameter": 1.32, "slope_cm-1_per_GPa": 5.4, "kinetic_energy_and_motion": "O 77%, Ru 21%; stretches Ru–O antisymmetrically"}, {"frequency_cm-1": 486, "symmetry": "Eg", "allowed_in": "Raman", "gruneisen_parameter": 1.1, "slope_cm-1_per_GPa": 4.5, "kinetic_energy_and_motion": "O 99%; stretches Ru–O antisymmetrically"}, {"frequency_cm-1": 532, "symmetry": "A1u", "allowed_in": "neither Raman nor infrared", "gruneisen_parameter": 1.35, "slope_cm-1_per_GPa": 6.1, "kinetic_energy_and_motion": "O 93%; stretches Ru–O antisymmetrically"}, {"frequency_cm-1": 557, "symmetry": "Eu", "allowed_in": "infrared", "gruneisen_parameter": 1.19, "slope_cm-1_per_GPa": 5.7, "kinetic_energy_and_motion": "O 82%, Ru 15%; stretches Ru–O antisymmetrically"}, {"frequency_cm-1": 565, "symmetry": "Eg", "allowed_in": "Raman", "gruneisen_parameter": 0.98, "slope_cm-1_per_GPa": 4.7, "kinetic_energy_and_motion": "O 95%; stretches Ru–O antisymmetrically"}, {"frequency_cm-1": 626, "symmetry": "A2g", "allowed_in": "neither Raman nor infrared", "gruneisen_parameter": 0.78, "slope_cm-1_per_GPa": 4.2, "kinetic_energy_and_motion": "O 99%; stretches Ru–O symmetrically"}, {"frequency_cm-1": 643, "symmetry": "A1g", "allowed_in": "Raman", "gruneisen_parameter": 0.89, "slope_cm-1_per_GPa": 4.9, "kinetic_energy_and_motion": "O 100%; stretches Ru–O symmetrically"}], "bulk_modulus_GPa": 117, "percent_change_of_axes_for_1_percent_of_volume": {"a": 0.39, "c": 0.22}}, "structure": {"cell": {"a": 9.36, "c": 11.047}, "sites": [["Ca", "6a", 0, 0, 0.25], ["Ca", "18e", 0.359, 0, 0.25], ["Ru", "6b", 0, 0, 0], ["O", "36f", 0.0331, 0.1914, 0.397]], "relaxed_in": "r²SCAN", "starting_structure": "a calculated one from the Alexandria database"}, "ground_state": {"method": "r²SCAN", "program": "dft", "energy_above_hull_meV_per_atom": 15, "magnetic_order": "antiferromagnetic"}, "notes_on_the_results": {"notes": ["A separate calculation of its harmonic spectrum, by frozen waves, found no imaginary mode at its own wavevectors.", "The remaining notes are on the crystal's structure and ground state.", "Without a U, the gap in r²SCAN of a compound with moments on an open d shell can be several times too narrow.", "The ground state leaves out spin–orbit coupling, which is strong on Ru, and can change or remove the moments, and with them the order and any gap."]}, "run_times": {"this_property": ["r²SCAN relaxation in a fixed cell, 5 runs (22 atoms, 128 k-points, spin-polarised): from 17 s (2 steps) to 27 s (4 steps) on 16 vCPUs (AMD EPYC), summing to 1.8 min.", "r²SCAN finite-difference Γ-point phonons with their ground state, 3 runs (22 atoms, 128 k-points, spin-polarised): 9.0 to 9.1 min each on 16 vCPUs (AMD EPYC), summing to 27 min.", "Together these used 7.7 vCPU-hours."]}}